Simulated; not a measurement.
{"formula": "Li2UMoO6", "space_group": "P1", "property": "effective masses", "method": {"name": "r²SCAN+U without spin–orbit coupling or phonons, as the bare bands' conductivity masses, averaged over each edge's carriers at 300 K", "program": "The DFT code and BoltzTraP2 26.3.1"}, "notes": ["A carrier's mass is the harmonic mean over directions.", "The distance to the next band is the least at one k-point, among the states within 0.1 eV of the edge.", "The moments are held in their order, which a real crystal may have lost at 300 K. Another order, even of nearly the same energy, can halve or double a heavy mass.", "Values are capped at 50 mₑ. A heavier mass is only rough, and the interpolation's noise can make it far too light.", "These masses can depend strongly on the U, and with the same U two codes differed by a quarter in one of our tests. Real carriers in such a crystal may hop as small polarons, which are left out.", "In reality an actinide's 5f bands are much changed by spin–orbit coupling and by correlation, which are left out, so the figures for any edge that is made of them are only a rough guide.", "The remaining notes are on the crystal's structure and ground state.", "The gap in r²SCAN+U may be too narrow, but a U on Mo or W can also open a gap in a crystal that is really a metal.", "r²SCAN+U can choose the wrong magnetic order, or give one to a crystal that really has none.", "With a U, an order of the d orbitals can distort a crystal far more than it really does."], "caution": "Some of these results are doubtful; see the notes after them.", "values": {"electron_mass_mₑ": "over 50", "electron_masses_by_direction_mₑ": {"at 16° from [1−1−1]": 34, "at 20° from a": "over 50", "at 23° from [01−1]": "over 50"}, "electron_density_of_states_mass_mₑ": 24, "effective_density_of_conduction_states_at_300_K_per_cm3": 2.9e+21, "distance_to_the_next_conduction_band_of_its_spin_eV": 0.03, "hole_mass_mₑ": 16, "hole_masses_by_direction_mₑ": {"at 12° from [10−1]": 8.8, "at 18° from [1−11]": 18, "at 3° from b": 45}, "hole_density_of_states_mass_mₑ": 17, "effective_density_of_valence_states_at_300_K_per_cm3": 1.7e+21, "distance_to_the_next_valence_band_of_its_spin_eV": 0.04}, "structure": {"cell": {"a": 5.224, "b": 5.267, "c": 5.624, "alpha": 62.84, "beta": 62.4, "gamma": 60.31}, "sites": [["Li", "1a", 0, 0, 0], ["Li", "1a", 0.487, 0.5076, 0.5069], ["U", "1a", 0.2745, 0.2844, 0.1584], ["Mo", "1a", 0.7739, 0.7887, 0.6562], ["O", "1a", 0.0445, 0.3961, 0.8948], ["O", "1a", 0.1538, 0.89, 0.3919], ["O", "1a", 0.4003, 0.6747, 0.8813], ["O", "1a", 0.5358, 0.1775, 0.3913], ["O", "1a", 0.6736, 0.0408, 0.8859], ["O", "1a", 0.88, 0.5613, 0.3941]], "relaxed_in": "r²SCAN+U (U = 1 eV on uranium and 2.7 eV on Mo)", "starting_structure": "a calculated one from the Alexandria database"}, "ground_state": {"method": "r²SCAN+U", "program": "dft", "energy_above_hull_meV_per_atom": 93, "magnetic_order": "antiferromagnetic", "kind_of_order_is_decided_in_this_method": false}, "notes_on_the_results": {"notes": ["Electrons: 33.6 mₑ at 16° from [1−1−1], 85 at 20° from a and 130 at 23° from [01−1], with a harmonic mean of 61. Their density-of-states mass, with all bands and valleys, is 23.7 mₑ. At the edge's own wavevector, the next band of its spin lies 0.09 eV higher. Among the states within 0.1 eV of the edge, that vertical distance falls to about 0.03 eV.", "The magnetic cell is twice as large as the crystal's primitive cell. That folds the bands, so the next band can be the same one, brought from another wavevector.", "The remaining notes are on the crystal's structure and ground state.", "The crystal's relaxation began in space group R3 with 10 atoms in the primitive cell, and didn't keep that symmetry.", "Started from a learned potential's guess instead, DFT relaxes the crystal into another form, with space group R-3 and 11.46 Å³ per atom, which is 5 meV per atom lower.", "The magnetic order is undecided, since the lowest states are too close to rank with confidence."], "on_the_method": {"known_error": "We have no test on magnets or on bands as narrow as its electrons' and holes', whose masses depend strongly on the functional and the U, and whose real carriers often hop as small polarons."}}, "run_times": {"this_property": ["r²SCAN+U single point with band energies, 5 runs (20 atoms, 256 k-points, spin-polarised): from 3.0 min (bands at 1 k-point) to 5.5 min (bands at 320 k-points) on 16 vCPUs (Intel Xeon), summing to 23 min.", "BoltzTraP2, band interpolation and Boltzmann transport (20 atoms, 16 bands, 393 irreducible k-points): 7 s on 4 vCPUs (AMD EPYC).", "Together these used 6.3 vCPU-hours."]}}